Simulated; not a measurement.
{"material": "amorphous SiO₂/largely crystalline HfO₂ with an oxide layer of 75% Ac and 25% Gd", "family": "dipole layers between amorphous silica and largely crystalline hafnia", "design": {"dopant": "Gd", "codopant": "Ac", "share": 75}, "added_cations_1e14_per_cm2": {"Ac": 5.44, "Gd": 1.81}, "method": "Learned potentials made this structure. NEP89 quenched the two films, and PET-MAD relaxed them, and then, with every mass set to 25 u, melted the middle of the stack at 5000 K, held it at 3200 K for 4.5 ps, cooled it to 1400 K in 9 ps and then to 100 K, and relaxed it. r²SCAN in VASP at 420 eV (PAW, Γ point, dipole correction) then relaxed it for up to 12 steps, towards 0.12 eV/Å. Atoms tagged 0 stayed where the potentials put them, and those tagged 2 moved as one body. A threshold shift is the vacuum step of a blank, which is the same stack with a layer of HfO₂, less this stack's. The learned potential is poor for open 4f shells, so it melted Y in place of Gd, and only the DFT relaxation tells the two apart. There Gd is trivalent, with its 4f electrons held in the core, so their levels are left out of the gap. Our DFT code has no PAW file of Eu, Gd or Yb with 4f in the core, so VASP calculated these cells. The undoped ones are our DFT code's.", "check_against_measurements": "This method missed its check: for six elements, differences between mean shifts were 0.32 V off, where 0.25 was allowed and predicting no change gives 0.44. That supports a large change's direction, and not its size. The other quantities are unchecked. No measured shift was compared for Ac. Measured with Gd alone, in other stacks: about −0.35 V from a cap of unknown dose, though +0.11 V without the gate's silicon overlayer (Caraveo-Frescas et al., Applied Physics Letters, 2012).", "limits": "There is no silicon channel, gate metal or fixed charge, and the layer was put at the interface by hand. The potentials have no explicit long-range electrostatics. PET-MAD's energies favour large dipoles more than r²SCAN's do, so it probably exaggerates differences between layers. The slab's free faces can set its gap. The melt's height is fixed by an assumed volume for each oxide, which the added thickness mostly repeats.", "note": "This is one small glass. Its step scatters from glass to glass by 0.6 to 1.2 V, depending on the layer, so only the mean of many is a prediction. A state's shares are of its weight inside VASP's PAW spheres, and another division would give other shares.", "zero_of_the_shifts": "The blank only adds HfO₂ to HfO₂, which should shift nothing, yet its vacuum step lies 0.26 ± 0.05 V from that of the stack with no layer, for an unknown cause. So the zero of these shifts is unsure by about that much, and those from the blank were mostly more negative than the measured ones.", "threshold_shift_of_all_cells_V": {"mean": -0.62, "standard_error": 0.065, "cells": 128, "mean_from_the_stack_with_no_layer": -0.355}, "r2SCAN": {"vacuum_step_hafnia_less_silica_eV": -0.708, "slab_gap_eV": 4.226, "highest_filled_state_shares": {"O": 0.94, "Si": 0.0, "Hf": 0.05, "Gd": 0.0, "Ac": 0.01}, "lowest_empty_state_shares": {"O": 0.28, "Si": 0.02, "Hf": 0.15, "Gd": 0.06, "Ac": 0.49}, "threshold_shift_V": -0.885, "largest_force_left_eV_per_angstrom": 0.42, "dopants": {"Ac": {"effective_coordination_number": 5.75, "oxygen_bond_angstrom": 2.565, "share_of_its_oxygens_on_Si": 0.33, "share_of_its_oxygens_on_Hf": 0.7}, "Gd": {"effective_coordination_number": 5.7, "oxygen_bond_angstrom": 2.315, "share_of_its_oxygens_on_Si": 0.42, "share_of_its_oxygens_on_Hf": 0.5}}, "Si_O_Si_bridges": 43, "oxygens_on_one_Si": 10, "O_O_bonds": 0}, "structure_from_the_learned_potentials": {"cell_angstrom": [10.5, 10.5, 30.0], "elements": "O O O Si O O Si O O Si Si Si O O Si Si O Si O Si O Si Si Si O O Si O Si O O O Si Si O O Si O O Si O O Si O O O O O O O O O O Si O Si Si O O Si O O O O O O O O Si O O O O O O O Hf Hf Hf Hf Hf Hf O Hf O Hf O O O O Hf O Hf O O O Hf O O Hf O O O O O O Hf Hf O O O O Hf Hf O O O O O O O O O O Hf O O O O O Hf Hf Hf Hf O Hf O Hf O O O O O Hf Gd O Ac O Ac O Gd O O Ac O O O O Ac O Ac Ac O O", "tags": "10010000100000111011110111110010001010000100001011110011000110000111010121122221211111121222112222112211111121212121211121222121221122221212122111111111111111111111", "positions_angstrom": [[7.801, 2.613, 15.449], [1.394, 6.51, 7.631], [8.62, 4.161, 5.374], [0.682, 6.44, 11.274], [8.257, 10.079, 8.913], [5.277, 7.773, 5.845], [3.845, 8.242, 6.413], [9.301, 0.424, 6.812], [7.038, 9.733, 11.364], [4.896, 7.31, 9.124], [1.675, 0.043, 8.999], [8.517, 4.153, 8.502], [9.757, 8.275, 7.545], [2.667, 0.768, 7.962], [8.381, 10.281, 10.551], [7.156, 2.509, 11.156], [5.849, 2.123, 12.084], [6.628, 7.547, 6.699], [4.344, 5.941, 9.806], [2.968, 0.068, 11.997], [4.106, 2.1, 10.133], [7.528, 7.152, 13.489], [4.367, 3.67, 6.416], [5.718, 8.893, 11.723], [9.677, 9.717, 11.27], [10.034, 5.332, 11.842], [8.461, 5.164, 11.396], [0.85, 7.333, 12.642], [2.022, 5.938, 6.248], [6.277, 7.185, 8.266], [7.573, 5.978, 14.595], [3.202, 4.806, 6.282], [3.911, 0.792, 6.952], [8.727, 9.536, 7.463], [6.532, 2.764, 9.689], [3.847, 7.892, 8.017], [9.338, 2.109, 15.484], [3.892, 2.138, 5.994], [4.679, 3.568, 8.006], [0.535, 7.675, 8.351], [0.061, 2.708, 6.542], [7.851, 3.757, 11.928], [7.195, 4.681, 6.044], [7.486, 8.92, 6.631], [1.434, 8.998, 8.595], [0.747, 5.16, 5.532], [9.378, 0.83, 14.429], [3.81, 9.864, 6.171], [0.18, 7.114, 9.883], [8.244, 1.348, 11.053], [6.164, 8.109, 13.14], [3.221, 1.622, 12.436], [7.202, 4.192, 7.582], [10.064, 4.243, 6.193], [7.7, 6.445, 12.0], [3.611, 5.602, 11.232], [5.148, 2.332, 8.934], [7.341, 6.294, 5.983], [0.371, 0.977, 8.798], [4.288, 2.558, 11.676], [2.32, 10.491, 10.513], [2.702, 7.331, 5.659], [9.688, 4.899, 7.644], [8.979, 2.593, 8.618], [5.714, 4.137, 5.566], [1.999, 5.544, 10.989], [4.085, 4.136, 11.796], [8.337, 5.053, 9.811], [9.943, 1.676, 7.666], [5.192, 8.286, 10.357], [5.21, 1.019, 7.947], [4.478, 9.838, 12.26], [9.907, 0.911, 24.626], [2.803, 9.841, 21.01], [8.052, 4.729, 18.784], [1.158, 3.304, 22.61], [2.91, 4.721, 23.092], [1.157, 2.059, 24.198], [8.163, 7.303, 24.202], [2.101, 9.419, 17.059], [6.409, 4.722, 23.091], [8.171, 3.452, 20.421], [5.367, 1.76, 17.426], [7.622, 6.684, 19.44], [2.893, 3.458, 16.368], [1.051, 2.936, 17.128], [2.16, 6.004, 15.151], [8.169, 8.553, 22.619], [7.44, 7.013, 17.492], [1.159, 5.832, 22.811], [9.91, 9.968, 23.104], [1.161, 8.553, 22.618], [1.077, 5.042, 19.895], [9.905, 4.478, 20.957], [9.913, 8.6, 24.581], [2.909, 8.602, 24.574], [8.159, 2.056, 24.196], [2.907, 3.354, 24.567], [1.383, 5.143, 17.824], [4.36, 8.495, 20.497], [9.908, 3.352, 24.572], [4.658, 0.583, 22.808], [10.161, 9.894, 21.038], [6.232, 10.06, 20.936], [5.769, 7.378, 19.524], [0.741, 8.872, 15.719], [5.466, 0.9, 19.221], [3.187, 5.56, 16.93], [4.66, 5.836, 22.803], [6.791, 9.491, 16.012], [6.406, 3.353, 24.562], [2.836, 4.569, 20.856], [2.907, 9.97, 23.101], [8.209, 10.292, 20.414], [2.914, 6.159, 24.62], [6.492, 4.861, 20.934], [8.161, 0.58, 22.812], [0.107, 6.784, 19.914], [3.077, 7.653, 17.254], [3.836, 2.035, 19.849], [2.908, 0.913, 24.623], [1.02, 9.504, 18.757], [1.156, 0.581, 22.813], [4.656, 3.31, 22.608], [6.408, 9.971, 23.1], [4.928, 6.314, 16.034], [6.41, 6.16, 24.619], [2.027, 1.12, 17.209], [8.164, 3.304, 22.61], [8.161, 5.833, 22.808], [3.878, 1.604, 16.226], [4.694, 3.858, 20.21], [4.657, 2.059, 24.192], [4.662, 7.306, 24.198], [9.909, 6.158, 24.624], [9.91, 4.719, 23.096], [4.91, 1.982, 14.66], [1.16, 7.304, 24.203], [9.051, 1.659, 20.252], [6.411, 8.602, 24.572], [6.367, 2.506, 20.058], [4.66, 8.558, 22.616], [6.406, 0.913, 24.621], [1.079, 8.38, 20.46], [5.431, 8.227, 17.264], [8.526, 8.477, 19.473], [8.863, 9.429, 17.149], [4.433, 9.644, 18.789], [6.667, 0.642, 14.297], [7.382, 0.18, 18.626], [10.388, 9.541, 13.284], [9.882, 1.563, 16.922], [8.799, 8.099, 13.881], [3.375, 7.839, 14.2], [2.059, 9.847, 13.094], [2.806, 7.32, 20.276], [0.762, 3.139, 19.062], [3.939, 6.694, 12.328], [6.705, 4.669, 16.61], [10.371, 3.445, 15.377], [10.438, 5.922, 14.581], [1.378, 1.315, 20.363], [3.758, 9.997, 15.925], [4.558, 4.713, 18.369]]}, "structure_after_r2SCAN": {"cell_angstrom": [10.5, 10.5, 30.0], "elements": "O O O Si O O Si O O Si Si Si O O Si Si O Si O Si O Si Si Si O O Si O Si O O O Si Si O O Si O O Si O O Si O O O O O O O O O O Si O Si Si O O Si O O O O O O O O Si O O O O O O O Hf Hf Hf Hf Hf Hf O Hf O Hf O O O O Hf O Hf O O O Hf O O Hf O O O O O O Hf Hf O O O O Hf Hf O O O O O O O O O O Hf O O O O O Hf Hf Hf Hf O Hf O Hf O O O O O Hf Gd O Ac O Ac O Gd O O Ac O O O O Ac O Ac Ac O O", "tags": "10010000100000111011110111110010001010000100001011110011000110000111010121122221211111121222112222112211111121212121211121222121221122221212122111111111111111111111", "positions_angstrom": [[7.411, 2.558, 15.397], [1.394, 6.51, 7.631], [8.62, 4.161, 5.374], [0.611, 6.453, 11.265], [8.257, 10.079, 8.913], [5.277, 7.773, 5.845], [3.845, 8.242, 6.413], [9.301, 0.424, 6.812], [6.825, 9.849, 11.27], [4.896, 7.31, 9.124], [1.675, 0.043, 8.999], [8.517, 4.153, 8.502], [9.757, 8.275, 7.545], [2.667, 0.768, 7.962], [8.262, 10.271, 10.553], [7.127, 2.492, 11.163], [5.788, 2.151, 12.064], [6.628, 7.547, 6.699], [4.325, 5.944, 9.784], [2.827, 0.136, 11.995], [4.087, 2.139, 10.121], [7.288, 7.122, 13.412], [4.367, 3.67, 6.416], [5.553, 8.947, 11.678], [9.481, 9.563, 11.264], [9.931, 5.361, 11.81], [8.362, 5.192, 11.355], [0.731, 7.371, 12.602], [2.022, 5.938, 6.248], [6.277, 7.185, 8.266], [7.205, 5.886, 14.434], [3.202, 4.806, 6.282], [3.911, 0.792, 6.952], [8.727, 9.536, 7.463], [6.534, 2.739, 9.676], [3.847, 7.892, 8.017], [8.936, 2.035, 15.37], [3.892, 2.138, 5.994], [4.679, 3.568, 8.006], [0.535, 7.675, 8.351], [0.061, 2.708, 6.542], [7.8, 3.773, 11.897], [7.195, 4.681, 6.044], [7.486, 8.92, 6.631], [1.434, 8.998, 8.595], [0.747, 5.16, 5.532], [8.946, 0.776, 14.304], [3.81, 9.864, 6.171], [0.139, 7.102, 9.849], [8.231, 1.345, 11.053], [6.031, 8.159, 13.043], [3.109, 1.692, 12.382], [7.202, 4.192, 7.582], [10.064, 4.243, 6.193], [7.564, 6.471, 11.903], [3.553, 5.642, 11.208], [5.148, 2.332, 8.934], [7.341, 6.294, 5.983], [0.371, 0.977, 8.798], [4.23, 2.61, 11.674], [2.286, 10.518, 10.486], [2.702, 7.331, 5.659], [9.688, 4.899, 7.644], [8.979, 2.593, 8.618], [5.714, 4.137, 5.566], [1.933, 5.556, 10.978], [4.049, 4.19, 11.775], [8.284, 5.074, 9.773], [9.943, 1.676, 7.666], [5.061, 8.362, 10.297], [5.21, 1.019, 7.947], [4.315, 9.883, 12.244], [9.239, 0.915, 24.31], [2.152, 9.823, 20.725], [7.435, 4.62, 18.518], [0.49, 3.309, 22.294], [2.242, 4.726, 22.775], [0.49, 2.063, 23.882], [7.496, 7.308, 23.885], [1.772, 9.529, 16.924], [5.742, 4.727, 22.774], [7.552, 3.383, 20.133], [4.842, 1.819, 17.21], [6.99, 6.566, 19.222], [2.385, 3.524, 16.142], [0.604, 2.952, 16.942], [1.747, 5.979, 14.995], [7.501, 8.557, 22.302], [6.896, 6.909, 17.306], [0.492, 5.836, 22.494], [9.243, 9.972, 22.788], [0.493, 8.558, 22.301], [0.443, 5.052, 19.636], [9.224, 4.529, 20.675], [9.246, 8.604, 24.264], [2.241, 8.606, 24.258], [7.491, 2.061, 23.88], [2.239, 3.358, 24.25], [0.822, 5.174, 17.564], [3.723, 8.499, 20.198], [9.24, 3.357, 24.255], [3.99, 0.588, 22.491], [9.508, 9.855, 20.734], [5.553, 10.044, 20.656], [5.168, 7.388, 19.314], [0.436, 8.988, 15.559], [4.864, 0.905, 18.959], [2.686, 5.613, 16.772], [3.993, 5.84, 22.486], [6.412, 9.388, 15.812], [5.739, 3.357, 24.246], [2.2, 4.567, 20.575], [2.239, 9.974, 22.784], [7.54, 10.208, 20.136], [2.246, 6.163, 24.303], [5.866, 4.872, 20.638], [7.493, 0.584, 22.495], [-0.498, 6.797, 19.578], [2.616, 7.707, 17.022], [3.228, 2.024, 19.571], [2.241, 0.918, 24.306], [0.444, 9.498, 18.475], [0.489, 0.586, 22.497], [3.988, 3.314, 22.291], [5.741, 9.975, 22.783], [4.403, 6.316, 15.838], [5.743, 6.164, 24.302], [1.634, 1.192, 17.11], [7.497, 3.308, 22.293], [7.494, 5.837, 22.491], [3.402, 1.735, 15.956], [4.058, 3.82, 19.973], [3.99, 2.064, 23.876], [3.994, 7.31, 23.881], [9.242, 6.162, 24.307], [9.243, 4.724, 22.779], [4.584, 2.317, 14.561], [0.493, 7.309, 23.886], [8.406, 1.601, 19.972], [5.744, 8.606, 24.255], [5.732, 2.472, 19.866], [3.992, 8.562, 22.299], [5.739, 0.917, 24.304], [0.46, 8.374, 20.171], [5.026, 8.194, 17.08], [7.858, 8.386, 19.283], [8.472, 9.277, 16.964], [3.755, 9.672, 18.504], [6.237, 0.685, 14.292], [6.743, 0.096, 18.37], [10.143, 9.55, 13.339], [9.514, 1.472, 16.782], [8.602, 7.961, 13.914], [2.955, 7.831, 14.098], [1.821, 9.97, 13.026], [2.178, 7.315, 20.004], [0.137, 3.2, 18.834], [3.872, 6.79, 12.245], [6.107, 4.533, 16.31], [9.956, 3.364, 15.21], [10.051, 5.831, 14.524], [0.691, 1.279, 20.039], [3.339, 10.154, 15.656], [3.982, 4.701, 18.167]]}, "run_times": ["melt and quench of 2 cells with the learned potential PET-MAD, 64 runs (164 atoms): 2,941 to 5,178 s each on 4 vCPUs (AMD EPYC, Intel Xeon).", "r²SCAN relaxation in VASP, 128 runs (164 atoms): 1,108 to 4,688 s each on 16 vCPUs (AMD EPYC, Intel Xeon).", "HSE06 single point in VASP, 4 runs (164 atoms): 1,620 to 2,258 s each on 16 vCPUs (AMD EPYC, Intel Xeon)."]}